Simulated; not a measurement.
{"formula": "GeAs2Te4", "space_group": "R-3m", "property": "barrier to an ion's migration", "of": {"ion": "Ge", "charge": 2, "mechanism": "vacancy", "path": "the easiest"}, "method": {"name": "HSE06 in a supercell, on paths from nudged elastic bands in the learned potential PET-MAD", "program": "The DFT code, with UPET 0.3.1 and ASE 3.30 for the paths", "known_error": "In our tests on 21 barriers of charged defects in insulators, nearly all of them vacancies, HSE06 missed the measured one by 0.16 eV on average and was too low in 17, where r²SCAN missed by 0.13 eV."}, "notes": ["The barrier is the least energy, above the lowest form of one isolated vacancy, at which the hops that were found join into an endless path. The energy to make the vacancy, its binding to other defects, and zero-point motion are left out.", "The potential's own figures and the size corrections come from structures that the learned potential PET-MAD relaxed and DFT didn't. The potential was trained on r²SCAN, and has no notion of charge.", "Each energy has its own size correction, for the strain between the defect and its periodic copies, which the potential finds in a cell of 224 atoms. The nearest copies lie hardly farther off in the larger cell, so it shows only part of the strain.", "The search follows a limited number of forms and hops, and can miss a lower path.", "Fixed settings of the search for hops, unless a run says otherwise: BFGS relaxes the defect's forms to 0.015 eV/Å or for 150 steps, whichever comes first. Each hop is first relaxed halfway along, in up to 5 of the roomiest ways past the atoms in between. Only hops that may bear on a barrier, and a few more, get a band, by one of those ways. Another way gets one only if its middle lies below that band's top, so a lower way can be missed. A band starts with 5 to 9 images between its ends, and has springs of 1 eV/Å² and the improved tangent. FIRE moves it to 0.3 eV/Å or for 25 steps, and then, with its top image climbing and looser limits for the others, to 0.04 eV/Å or for 80 steps. A band that passes a resting place is split there. A top image that hasn't settled is then moved on its own, by BFGS. A hop is given up if its ends relax to other places, if over 0.12 eV/Å is left on its top image, or if an atom jumps over 2.2 Å between images. In a larger cell BFGS relaxes each form and saddle to 0.01 eV/Å or for 110 steps, with a saddle kept from moving along its unstable mode, or along its band if none is found. It counts as lost there if its fastest atom's distance to one of its 4 nearest neighbours changes by over 0.3 Å. Any band still running 120 minutes into the search is stopped, and so is any relaxation at 180 minutes.", "Fixed settings of the denser bands in PET-MAD: up to 12 hops that still have no saddle, and may decide the easiest path or the barrier that was asked for, get such bands from two starts, and keep the lower. Those have 7 to 35 images between their ends, whatever number the run has set, and springs of 5 eV/Å². FIRE moves them whole for up to 250 steps, and only then do their top images climb, by BFGS. They are given up 220 minutes into the search, and in this potential the search's other two limits on time are 180 minutes longer than usual.", "Fixed settings of DFT's correction of a hop: it takes up to 10 quasi-Newton steps, which start from the potential's force constants and move no atom over 0.2 Å. They end once the next is predicted to change the energy by under 0.02 eV, or 0.06 after the last that is allowed, and that change is added. A saddle whose first forces reach 0.15 eV/Å (rms) is also tested by a step off it, if any step is left. HSE06 takes its own such steps after the semilocal functional's, from that one's geometry and force constants wherever it has settled the cell.", "The values leave out spin–orbit coupling.", "The remaining notes are on the crystal's structure and ground state.", "The ground state's two gaps alone don't show whether spin–orbit coupling has inverted the bands.", "With spin–orbit coupling a gap in r²SCAN+rVV10 is usually too narrow, unless the bands are inverted, so it needn't be nearer the real one than the gap without."], "caution": "Some of these results are doubtful; see the notes after them.", "values": {"barrier_eV": 1.79, "path_crosses_the_crystal": "in the ab plane", "hops_calculated_in_DFT": [{"between": "two Ge sites", "length_Å": 4.09, "direction": "along a", "saddle_above_the_lowest_form_eV": 1.79}], "neighbours_of_the_moving_ion": {"at_the_limiting_saddle": "4 Te at 2.68 to 2.87 Å and 1 As at 3.18 Å", "nearest_other_atom_there": "Ge at 3.09 Å", "nearest_Te_there_had_they_not_moved": "2.26 to 3.16 Å", "nearest_Te_when_it_is_on_its_lattice_site": "6 at 2.93 Å"}, "size_correction_in_the_barrier_eV": 0.0, "by_the_learned_potential_alone": {"barrier_eV": 1.54, "energies_along_the_limiting_hop_without_size_correction_eV": [0.0, 0.15, 0.86, 1.46, 1.33, 1.25, 1.54, 0.89, 0.27, 0.07, 0.0], "limiting_hop_bows_by_Å": 1.1}}, "structure": {"cell": {"a": 4.094, "c": 39.769}, "sites": [["Ge", "3a", 0, 0, 0], ["As", "6c", 0, 0, 0.4237], ["Te", "6c", 0, 0, 0.1295], ["Te", "6c", 0, 0, 0.2896]], "relaxed_in": "r²SCAN+rVV10", "starting_structure": "a calculated one from the Materials Project"}, "ground_state": {"method": "r²SCAN+rVV10", "program": "dft", "energy_above_hull_meV_per_atom": 22, "magnetic_order": "none"}, "notes_on_the_results": {"notes": ["The supercell has 112 atoms and repeats every 16.3 Å, with the crystal's lattice held. The vacancy is made by removing Ge²⁺, against a uniform background charge, so no polaron goes with it. The lattice is r²SCAN+rVV10's, and HSE06's own could give another barrier. Nothing is added to HSE06 for the dispersion forces that the ground state's method has. The potential has no notion of charge, so its own energies may be those of another charge.", "In PET-MAD the perfect supercell is slightly unstable: relaxed from small random shifts, its atoms end up to 0.10 Å from their sites, and its energy falls by 0.9 meV per atom, or 0.11 eV in all. The hops are those of the distorted supercell, with one of each kind standing for the rest.", "In the potential, and before any correction for the cell's size, the limiting hop has a resting place on the way, 0.29 eV below the saddle.", "For comparison, r²SCAN+rVV10 by the DFT code puts the limiting saddle 1.84 eV above the same form of the vacancy, with the same correction for the cell's size, where HSE06 has 1.79.", "On the vacancy as r²SCAN+rVV10 had relaxed it, HSE06 found forces of 0.12 eV/Å (rms), and took 2 steps, which moved atoms by up to 0.07 Å. On the saddle as r²SCAN+rVV10 had relaxed it, HSE06 found forces of 0.11 eV/Å (rms), and took 6 steps, which moved atoms by up to 0.09 Å.", "HSE06 samples the supercell's whole zone with Γ alone.", "To the potential this lattice is squeezed, with a mean pressure of 1.3 GPa, which can shift its own values.", "In the supercell the potential has 1.54 eV for the saddle that limits its own easiest path, and on the same structures, with no atom moved, a second potential, PET-OMat, has 1.41 eV.", "The remaining notes are on the crystal's structure and ground state.", "In r²SCAN+rVV10, a gap as narrow as this crystal's is often half the real one, or less."]}, "run_times": {"this_property": ["HSE06 single point (7 atoms, 49 k-points): 9 s on 16 vCPUs (Intel Xeon).", "HSE06 single point, 10 runs (111 atoms, 1 k-point, charged cell): 39 s to 2.0 min each on 32 vCPUs, summing to 11 min.", "r²SCAN+rVV10 single point (7 atoms, 49 k-points): 10 s on 4 vCPUs (Intel Xeon).", "r²SCAN+rVV10 single point, 14 runs (111 atoms, 1 k-point, charged cell): 14 to 44 s each on 16 vCPUs, summing to 6.5 min.", "The learned potential PET-MAD, relaxations and nudged elastic bands for a vacancy's hops, then single points of the smaller cell in PET-OMat (111 atoms, at least 1 path, minima and saddles relaxed again with 223 atoms): 15 min on 16 vCPUs (AMD EPYC).", "The learned potential PET-MAD, finite-difference Hessian to precondition DFT's steps, 2 runs (111 atoms): 90 s to 1.7 min each on 4 vCPUs (Intel Xeon).", "Together these used 12 vCPU-hours."]}}